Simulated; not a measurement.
{"formula": "C2H8FN4O4P", "space_group": "Cc", "property": "relaxed structure and formation energy", "method": {"name": "r²SCAN+rVV10", "program": "dft", "known_error": "On molecular and organic crystals with hydrogen in our tests, none with a Hubbard U, it put 14 formation energies 0.1 eV per atom below their measured enthalpies, and made volumes 5% too small, on average. Its competing phases and elements may have used any of our builds. Put on one zero, their energies agreed within 0.13 meV per atom in nine of ten, but about one magnetic run in fifty ended in another state."}, "notes": ["The hull is built from a list of measured and predicted phases of these elements, in the same method. Most of those were relaxed by a learned potential and then loosely by DFT, which in a few left the potential's cell as it was.", "The formation energy leaves out zero-point energy, which matters with so much hydrogen, and in our tests those of compounds rich in N–H bonds lay 0.06 to 0.19 eV per atom below their measured enthalpies.", "The cohesive energy is relative to free atoms, and not to free molecules.", "The groups are judged by their atoms' distances, and leave out bonds to metals.", "A label such as C1 counts that element's sites, in the structure's order.", "The formation energy is relative to graphite, H₂ molecules, black P (measured enthalpies usually start from red P or else from white P, which lies higher), O₂ molecules, N₂ molecules and F₂ molecules.", "Our list of phases has no other structure of this formula, so none was compared.", "In a crystal of molecules, the gap in r²SCAN+rVV10 was typically 35 to 45% narrower than by G₀W₀ in our tests."], "structure": {"cell": {"a": 6.613, "b": 6.873, "c": 15.963, "beta": 98.7}, "sites": [["C", "4a", 0, 0.0337, 0], ["C", "4a", 0.2485, 0.4425, 0.0896], ["H", "4a", 0.068, 0.0844, 0.6174], ["H", "4a", 0.0854, 0.3317, 0.1736], ["H", "4a", 0.2443, 0.0647, 0.9372], ["H", "4a", 0.2128, 0.4055, 0.446], ["H", "4a", 0.3068, 0.0113, 0.5401], ["H", "4a", 0.3514, 0.2934, 0.2007], ["H", "4a", 0.4092, 0.3526, 0.3842], ["H", "4a", 0.4786, 0.043, 0.3213], ["P", "4a", 0.289, 0.2106, 0.7728], ["O", "4a", 0.0919, 0.2797, 0.7979], ["O", "4a", 0.1003, 0.4943, 0.5407], ["O", "4a", 0.2916, 0.1417, 0.6845], ["O", "4a", 0.3898, 0.0625, 0.8417], ["N", "4a", 0.1963, 0.0342, 0.9931], ["N", "4a", 0.2302, 0.3457, 0.1605], ["N", "4a", 0.3616, 0.4031, 0.4375], ["N", "4a", 0.4479, 0.4656, 0.0736], ["F", "4a", 0.4479, 0.3832, 0.7876]], "relaxed_in": "r²SCAN+rVV10", "before_relaxation": {"source": "a measured one from the Crystallography Open Database", "space_group": "Cc", "cell": {"a": 6.657, "b": 6.995, "c": 16.288, "beta": 97.47}, "sites": [["C", "4a", 0, 0.0271, 0], ["C", "4a", 0.2437, 0.4473, 0.0876], ["H", "4a", 0.0455, 0.053, 0.6125], ["H", "4a", 0.1125, 0.353, 0.1815], ["H", "4a", 0.2265, 0.055, 0.9458], ["H", "4a", 0.2433, 0.412, 0.4415], ["H", "4a", 0.2885, 0.015, 0.5315], ["H", "4a", 0.3355, 0.328, 0.1855], ["H", "4a", 0.4135, 0.399, 0.3906], ["H", "4a", 0.4425, 0.034, 0.3155], ["P", "4a", 0.2742, 0.188, 0.7717], ["O", "4a", 0.0787, 0.2561, 0.7981], ["O", "4a", 0.1007, 0.4949, 0.5385], ["O", "4a", 0.2784, 0.1236, 0.6861], ["O", "4a", 0.3718, 0.0416, 0.8374], ["N", "4a", 0.1966, 0.0283, 0.9943], ["N", "4a", 0.2213, 0.3629, 0.1587], ["N", "4a", 0.3707, 0.4182, 0.4376], ["N", "4a", 0.4442, 0.4703, 0.0728], ["F", "4a", 0.4301, 0.3557, 0.7862]]}}, "values": {"formation_energy_eV_per_atom": -0.98, "energy_above_hull_meV_per_atom": 28, "cohesive_energy_eV_per_atom": 4.44, "band_gap_eV": 5.55, "gap_is_direct": true, "least_direct_gap_eV": 5.55, "density_g_per_cm3": 1.87, "volume_Å3_per_atom": 8.97, "magnetic_order": "none", "covalent_groups_of_non_metals_per_formula_unit": {"C2H7N4O": 1, "HPO3F": 1}, "dimensions_of_bonding": 0, "is_polar": true, "nearest_neighbours_Å": {"H–N": 1.01, "H–O": 1.02, "C–O": 1.24, "C–N": 1.32, "P–O": 1.49, "P–F": 1.58}, "neighbours": {"C1": "3 N (2 at 1.32 and 1 at 1.36 Å)", "C2": "1 O at 1.24 Å and 2 N at 1.34 and 1.39 Å", "H1": "1 N at 1.03 Å, facing 1 O at 1.74 Å (N–H···O 171°)", "H2, H3, H4 and H5": "1 N at 1.01 to 1.02 Å, facing 1 O at 1.88 to 1.98 Å (N–H···O 126 to 167°)", "H6 and H7": "1 N at 1.01 Å, facing 1 O at 2.11 to 2.17 Å (N–H···O 162 to 171°)", "H8": "1 O at 1.02 Å, facing 1 O at 1.51 Å (O–H···O 171°)", "P": "3 O (1 at 1.49, 1 at 1.50 and 1 at 1.57 Å) and 1 F at 1.58 Å", "O1 and O3": "1 P at 1.49 to 1.50 Å", "O2": "1 C at 1.24 Å", "O4": "1 H at 1.02 Å and 1 P at 1.57 Å", "N1, N2 and N3": "2 H at 1.01 to 1.02 Å (115 to 123° apart) and 1 C at 1.32 to 1.34 Å", "N4": "1 H at 1.03 Å and 2 C at 1.36 and 1.39 Å (C–N–C 125°)", "F": "1 P at 1.58 Å"}, "lowest_mixture_of_other_formulas": [{"formula": "(NH4)2PO3F", "space_group": "P2_1/c", "share_of_atoms": 0.5, "formation_energy_eV_per_atom": -1.196}, {"formula": "C3H3O3N3", "space_group": "C2/c", "share_of_atoms": 0.2, "formation_energy_eV_per_atom": -0.711, "structure_is_from": "the Materials Project"}, {"formula": "NH4HPO3F", "space_group": "P-1", "share_of_atoms": 0.183, "formation_energy_eV_per_atom": -1.442, "structure_is_from": "the Materials Project"}, {"formula": "N2", "space_group": "P4_2/mnm", "share_of_atoms": 0.067, "formation_energy_eV_per_atom": -0.047, "structure_is_from": "the Materials Project"}, {"formula": "C", "share_of_atoms": 0.05}], "energy_above_that_mixture_meV_per_atom": 28}, "measured": ["Measured at 120 K: a = 6.657 Å, b = 6.995 Å, c = 16.288 Å and β = 97.47° (Acta Crystallographica C, 2012; COD 2018394). The relaxed volume is 4.6% smaller. In the measured cell, the relaxed fractional coordinates put every atom but H within 0.21 Å of its measured place, and every H within 0.35 Å. A measured place of H is often rough, above all where it was found with X-rays, which hardly see H and put it too near the atom that it is bonded to.", "Measured: volume 9.40 Å³/atom (120 K, diffraction)."], "notes_on_the_results": {"notes": ["DFT reaches this structure both by itself and after a learned potential has taken the relaxation's first steps. No distortion of lower symmetry was looked for, except any that an order of spins or orbitals brings, so the crystal may be unstable against one.", "Through its 3 N, C1 shares a corner with 1 C (C–N–C 125°). Through its 1 O and 2 N, C2 shares a corner with 1 C (C–N–C 125°). Through its 3 O and 1 F, P shares no corner.", "The strongest bonds, judged by their lengths, form separate C₂H₇ON₄ and HPO₃F groups, and the shortest contact between those is H–O at 1.51 Å. That joins two of one kind of part, and not parts of different kinds. Between atoms other than H it is O–O at 2.52 Å.", "The relaxed crystal is itself among the listed phases, and the Materials Project or the COD lists a sample in its space group.", "No moments survive from a start with parallel spins.", "The band gap is direct, at the zone-boundary point k = (0.5, 0.5, 0). Here k is in the reciprocal axes of the conventional cell."]}, "run_times": {"relaxation_and_ground_state": ["The learned potential PET-MAD, first guess at the structure, which DFT may not use (40 atoms): 29 s on 4 vCPUs (AMD EPYC).", "r²SCAN+rVV10 single point (40 atoms, 24 k-points, spin-polarised): 22 s on 4 vCPUs (Intel Xeon 6975P-C).", "r²SCAN+rVV10 single point (40 atoms, 32 k-points, spin-polarised): 8 s on 16 vCPUs (AMD EPYC).", "r²SCAN+rVV10 relaxation, 2 runs (40 atoms): 15 s (120 k-points, 2 steps) and 64 s (24 k-points, 13 steps) on 16 vCPUs.", "r²SCAN+rVV10 relaxation (40 atoms, 32 k-points, 2 steps): 4 s on one H100 GPU.", "r²SCAN+rVV10 relaxation, 2 runs (40 atoms, 16 k-points): 14 s (4 steps) and 26 s (10 steps) on 4 vCPUs (Intel Xeon 6975P-C).", "r²SCAN+rVV10 single point with band energies (40 atoms, 32 k-points, bands at 74 k-points): 19 s on 16 vCPUs (AMD EPYC).", "r²SCAN+rVV10 single point with band energies (40 atoms, 32 k-points, bands at 64 k-points): 64 s on 4 vCPUs (Intel Xeon Platinum 8488C).", "Together these used 39 vCPU-minutes and 4 s of an H100."]}}